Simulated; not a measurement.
{"formula": "Li5ScSn6", "space_group": "P2/m", "property": "Bader charges", "method": {"name": "r²SCAN, with Bader's analysis of the density", "program": "our DFT code", "known_error": "In our tests on over 100 crystals, our DFT code's and VASP's mean charges of an element differed by 0.01 e in the median, and by about 0.3 e at most, in perchlorates, where our DFT code's match a calculation with all the electrons."}, "notes": ["Sites are numbered by element in the order of the structure's list, and are given only where an element's atoms differ by 0.05 e or more.", "A Bader charge is not an oxidation state: in a salt it's usually smaller, and in an alloy it also counts how the atoms share the space.", "Our own script averages the atoms' charges, and gives any maximum of the density on a bond between two like atoms of a non-metal or metalloid to those atoms.", "Electrons between the atoms, as in an electride, count as an atom's unless the density has a maximum there.", "The values leave out spin–orbit coupling."], "structure": {"cell": {"a": 5.122, "b": 6.555, "c": 7.788, "beta": 107.36}, "sites": [["Li", "1a", 0, 0, 0], ["Li", "2m", 0.2394, 0, 0.6646], ["Li", "2n", 0.256, 0.5, 0.6722], ["Sc", "1b", 0, 0.5, 0], ["Sn", "2j", 0.5, 0.2363, 0], ["Sn", "4o", 0.2455, 0.2436, 0.3414]], "relaxed_in": "r²SCAN", "starting_structure": "a calculated one from the Alexandria database"}, "values": {"mean_charges_e": {"Li": 0.87, "Sc": 1.4, "Sn": -0.96}, "charges_of_unlike_sites_e": {"Sn1": -1.05, "Sn2": -0.91}, "mean_basin_volumes_Å3": {"Li": 3.8, "Sc": 13.2, "Sn": 36.2}}, "ground_state": {"method": "r²SCAN", "program": "our DFT code", "energy_above_hull_meV_per_atom": 15, "magnetic_order": "none"}, "run_times": {"this_property": ["Our DFT code, r²SCAN single point with Bader charges (12 atoms, 350 k-points): 6 s on 16 vCPUs (AMD EPYC)."]}}